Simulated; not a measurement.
{"formula": "Ca3CrN3", "space_group": "Cmcm", "property": "magnetic ground state among collinear orders", "method": {"name": "r²SCAN", "program": "dft", "known_error": "On insulators without a U in our tests, it told rightly whether a magnet has a net moment or is an antiferromagnet in 124 of 135, missed measured ordered moments by 0.4 μB on average, and gave an order to 9 of 22 that really have none."}, "notes": ["The moments are spins alone, and a site's is that within a sphere whose radius is about 0.4 of its atom's shortest bond.", "A label such as N1 counts that element's sites, in the structure's order."], "caution": "Some of these results are doubtful; see the notes after them.", "structure": {"cell": {"a": 8.437, "b": 10.199, "c": 5.018}, "sites": [["Ca", "4c", 0, 0.1078, 0.25], ["Ca", "8g", 0.2157, 0.3828, 0.25], ["Cr", "4c", 0, 0.6951, 0.25], ["N", "4c", 0, 0.875, 0.25], ["N", "8g", 0.1914, 0.628, 0.25]], "relaxed_in": "r²SCAN", "starting_structure": "a measured one from the Crystallography Open Database"}, "values": {"magnetic_order": "antiferromagnetic", "kind_of_order_is_decided_in_this_method": true, "net_moment_μB_per_formula_unit": 0.0, "site_moments_μB": {"Cr": [0.71, -0.71], "N1": [0.03, -0.03], "N2": [0.05, -0.05]}, "list_of_orders": [{"order": "the ground state's order (spins opposed in all of the Cr–Cr pairs at 4.70 Å, none at 5.02 Å, all at 5.04 Å and none at 6.62 Å)", "energy_meV_per_magnetic_atom": -22}, {"order": "spins opposed in all of the Cr–Cr pairs at 4.70 Å, none at 5.02 Å, none at 5.04 Å and all at 6.62 Å", "energy_meV_per_magnetic_atom": -22}, {"order": "spins opposed in none of the Cr–Cr pairs at 4.70 Å, none at 5.02 Å, half at 5.04 Å and half at 6.62 Å", "energy_meV_per_magnetic_atom": -22}, {"order": "spins opposed in half of the Cr–Cr pairs at 4.70 Å, all at 5.02 Å, half at 5.04 Å and none at 6.62 Å", "energy_meV_per_magnetic_atom": -9.0}, {"order": "parallel spins", "energy_meV_per_magnetic_atom": 0}]}, "measured": ["Measurements find no magnetic order, down to 0.1 K, by magnetic susceptibility (Kautzsch et al., Journal of the American Chemical Society, 2025)."], "ground_state": {"method": "r²SCAN", "program": "dft", "energy_above_hull_meV_per_atom": 0}, "notes_on_the_results": {"notes": ["By their coarse meshes of k-points, the list's energies can be several meV off.", "An estimate puts this formula's other structure higher. It rests on a stored DFT result in the DFT code's r²SCAN+rVV10, shifted by a fit to the scale of the DFT code's r²SCAN. Only the shift depends on a structure that a learned potential relaxed.", "Spins are opposed in all of the Cr–Cr pairs at 4.70 Å and in none at 5.02 Å. The spins form alternating (110) layers, 2.5 to 4.0 Å apart.", "This is the lowest state found from 15 collinear starts. The list's distances and energies, per Cr, are from rougher runs with fewer k-points, on the structure relaxed from parallel spins. With the two compared states relaxed and with the full k-points, this state lies 23 meV per Cr below parallel spins. The list leaves out further states, from −8.4 up. In the list, the state at 0 is a metal.", "Without a U, the gap in r²SCAN of a compound with moments on an open d shell can be several times too narrow."]}}